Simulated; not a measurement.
{"formula": "GeV2S4", "space_group": "C2/m", "property": "magnetic moments under pressure", "method": {"name": "r²SCAN, from cells of slightly less and more volume with the shape and atoms relaxed, at 0 K", "program": "dft", "known_error": "In our tests of r²SCAN on three strongly magnetic metals, the net moment's fall with pressure was within 12% of the measured one in two of them, but three times too small in YFe₂, and in 29 crystals whose d ln m/d ln V was 1 or more, another meta-GGA found no magnetic order in half, and typically differed by a factor of two in the rest."}, "notes": ["The remaining notes are on the crystal's structure and ground state.", "Without a U, r²SCAN can turn an insulating sulfide or selenide with moments into a metal, as r²SCAN did GaV₄S₈ in our tests, though most such metals had no gap in HSE06 either.", "r²SCAN can give a metal moments that are too large, or that the real one lacks, and can choose the wrong order."], "caution": "The crystal's structure or ground state is in some doubt; see the notes after the results.", "structure": {"cell": {"a": 13.413, "b": 3.454, "c": 5.974, "beta": 112.6}, "sites": [["Ge", "2a", 0, 0, 0], ["V", "4i", 0.263, 0, 0.2967], ["S", "4i", 0.1276, 0, 0.4623], ["S", "4i", 0.3518, 0, 1.0023]], "relaxed_in": "r²SCAN", "starting_structure": "a calculated one from the Alexandria database"}, "values": {"log_moment_slope_with_log_volume": 0.24, "hydrostatic_bulk_modulus_GPa": 59.4}, "ground_state": {"method": "r²SCAN", "program": "dft", "energy_above_hull_meV_per_atom": 92, "magnetic_order": "antiferromagnetic", "kind_of_order_is_decided_in_this_method": false}, "notes_on_the_results": {"notes": ["With 2% less and more volume (steps of 0.02 in ln V), and the shape and atoms relaxed, in the same magnetic order, the pressure changes by +1.23 and −1.14 GPa, which is a bulk modulus of 59.4 GPa. Each 1% of volume changes a by 0.45%, b by 0.30% and c by 0.29%, and the angles too.", "The integral of the spin density's size, which is 0.63 μB per atom, changes by −0.51% when squeezed and by +0.46% when stretched, so d ln m/d ln V is 0.24.", "The remaining notes are on the crystal's structure and ground state.", "The magnetic order is undecided, since the lowest states are too close to rank with confidence.", "A non-collinear magnetic order, of which none was calculated, is likely to be lower.", "In its magnetic order, a distortion strains the crystal by up to 0.9% and shifts atoms by up to 0.05 Å, which is averaged out in the structure that is given."]}, "run_times": {"this_property": ["r²SCAN relaxation in a fixed cell, 9 runs (14 atoms, 392 k-points, spin-polarised): from 50 s (1 step) to 3.5 min (6 steps) on 16 vCPUs, summing to 17 min."]}}